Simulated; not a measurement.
{"series": "Guests put into the same voids of amorphous WN, in which only the guest changes", "guest": "Zr", "host": "amorphous WN", "what": "One extra Zr atom, put in turn into each cell's roomiest void and the roomiest that lies 4.5 Å or more from that, and the lowest way that was found out of the place in which it comes to rest. That can be the site of a host atom, which it has pushed away. These are single hops, often uphill or with neighbours moving too, and not a path across the film.", "method": "Plane-wave PAW DFT in our DFT code, in neutral cells at the host's own lattice, with a Gaussian smearing of 0.1 eV and no vibrational terms. r²SCAN relaxed the atoms to about 0.025 eV/Å, and ran climbing-image elastic bands to 0.06, at the one k-point (¼, ¼, ¼) and without the program's default test that a top has only one unstable direction. Its energies are single points with a search for lower electronic states, on a shifted 2×2×2 mesh, with a smooth cutoff centred on 510 eV, and are extrapolated to no smearing. PBEsol and RPBE have the same structures, scaled to the host's volume in that functional, with no relaxation or search of their own, so a very low barrier can come out negative. They start from r²SCAN's state, or for a foreign guest from V to Ni afresh, with a moment on it.", "search": "The learned potential PET-MAD-S 1.6 let the guest fall, up to six times, to any lower state that it found within 2 Å or behind a barrier under 0.3 eV. It then pulled it in up to 16 directions until it rested in a well 2 Å or more away, and relaxed up to six of those paths. r²SCAN ran up to four of the lowest. From r²SCAN's start, another learned potential then made bands to up to 32 points around the guest, and r²SCAN ran up to three of the lowest. Where r²SCAN met a lower start, both searches proposed again from there, for up to six rounds in all. r²SCAN's lowest band from the last start that moves the guest 1.8 Å or more is given, with any that ends in a well preferred.", "definitions": "The solution energy is the cell's with the guest, less the host's and that of an atom of the guest's element. Where the host relaxed to a lower state once the guest was taken out, that state is the reference (host_settled_by_eV). The barrier is the path's top over its start, and the top over the element is the sum of those two. Any settling of the glass along the path counts in its top and end. An element's reference is its crystal, relaxed in each functional: hexagonal close-packed Zr. A rate is (kT/h) exp(−barrier/kT), with that prefactor assumed, for a guest that is already at the start. It ignores the hop back, and so is no rate of diffusion. Neighbours lie within 0.45 Å of the sum of the two covalent radii. Charges and volumes are Bader's, and are null where the program warned of unstable basins at or beside the guest, and for Be, whose charges proved erratic. Moments are Hirshfeld's, and in a host that is otherwise no magnet a small one on the cell alone may be an artefact. atoms_near lists those within 3.6 Å of the guest, by their x, y and z from it in Å. band is at the one k-point, and gives each image's distance of the guest from its start in Å, and its energy in eV. Of the other bands, an unfinished one was usually stopped as too high, so its top is no saddle, and one to no well ends under 0.05 eV below its top. band's_warnings are the program's own codes. estimated_change_at_a_relaxed_volume_eV comes from the pressures and the bulk modulus, and isn't included in any value.", "lab_check": "This missed its check. It rests on three loose measurements of Cu's activation energy, with a mark of 25% on average. The last probably includes the energy of solution, and our mean top over the element is 58% under it. We found no value that we could use for amorphous Ta–N, Ta–Si–N, Ti–Si–N, W–N or a carbide. In 32 scored cases in metallic glasses the same barrier was on average 53% off, and too low in all. So these single hops' barriers and rates shouldn't be taken for those of long-range diffusion. No solution energy was checked.", "known_errors": "Sites differ, so in nitrides and carbides a case's mean solution energy has a standard error of about 0.24 eV (34% of its typical size), and its mean barrier one of 0.23 eV (18%). In other hosts those are 0.16 eV (26%) and 0.18 eV (16%). A missed path leaves a barrier too high, and a missed site leaves a solution energy too high and usually its barrier too low. A settling of the glass that no run exposed counts as binding, and leaves a solution energy too low. The later rounds of the search lowered the first round's top by over 0.1 eV in 161 of 791 voids. In 5% of hops the motion across the top is chiefly the host's, so the barrier of the guest's own step may differ. In 15 cases, a search twice as hard from another seed moved 90 solution energies by a mean of 0.24 eV (31% of their mean size): 22 down and 14 up by over 0.1 eV, and at worst by 2.0. It moved 88 barriers by a mean of 0.29 eV (22% of their mean size): 22 down and 24 up by over 0.1 eV, and at worst by 2.5. It moved those 15 cases' mean barriers by a mean of 0.16 eV (12% of their mean size). Going from the one k-point to the mesh moved 1309 barriers of voids and vacancies by a mean of 0.05 eV (5% of their mean size), and a 3×3×3 mesh then moved 16 voids' barriers by a mean of 0.02 eV (1% of their mean size). VASP's r²SCAN, on the same structures, differed from 23 barriers by a mean of 0.005 eV (0.5% of their mean size). The test of a top's order left 13 voids' barriers unchanged, 12 of them in metallic glasses. Three more, in trial cells of nitrides, gave no comparison, as the repeat found a lower start. No larger cell was tried.", "the_host": {"cells": "3 periodic cells with no surface, chosen from four or five for a low energy and no strong Bragg peak, though so small a cell can be partly ordered or demixed. Learned potentials quenched them from the melt (NEP89, under 1 GPa, at about 200 and 500 K/ps; PET-MAD-S 1.6 at about 300 K/ps), with springs to keep hot anions from pairing. The learned PET-MAD-S 1.6 annealed each briefly and kept whichever of 360 or more local disturbances, swaps of unlike atoms among them, lowered it, and r²SCAN relaxed it to about zero stress. Such a glass can still settle further, and a deposited film can be more porous, less pure or crystalline.", "atoms_in_a_cell": {"N": 56, "W": 56}, "in_r²SCAN_without_spin": {"density_g_cm3": 14.01, "one_cell's_rough_bulk_modulus_GPa": 280, "states_at_the_Fermi_level_per_eV_and_atom": 0.3, "mean_Bader_charges_e": {"N": -1.47, "W": 1.47}}}, "over_the_voids": {"solution_energy_eV": {"count": 6, "mean": {"r²SCAN": -2.5, "PBEsol": -2.81, "RPBE": -1.97}, "r²SCAN's_range": [-3.12, -1.66], "r²SCAN's_standard_error": 0.22, "methods'_agreement_beyond_0.05_eV": {"on_each_member's_sign": {"agree": 6, "disagree": 0}, "on_each_pair's_order": {"agree": 14, "disagree": 1}}}, "barrier_eV": {"count": 6, "mean": {"r²SCAN": 1.57, "PBEsol": 1.59, "RPBE": 1.46}, "r²SCAN's_range": [0.44, 2.61], "r²SCAN's_standard_error": 0.36, "methods'_agreement_beyond_0.05_eV": {"on_each_member's_sign": {"agree": 6, "disagree": 0}, "on_each_pair's_order": {"agree": 14, "disagree": 0, "too_close_to_tell": 1}}}, "top_over_the_element_eV": {"count": 6, "mean": {"r²SCAN": -0.93, "PBEsol": -1.22, "RPBE": -0.51}, "r²SCAN's_range": [-1.7, -0.38], "r²SCAN's_standard_error": 0.21, "methods'_agreement_beyond_0.05_eV": {"on_each_member's_sign": {"agree": 5, "disagree": 0, "too_close_to_tell": 1}, "on_each_pair's_order": {"agree": 9, "disagree": 3, "too_close_to_tell": 3}}}}, "voids": [{"cell": 1, "solution_energy_eV": {"r²SCAN": -2.33, "PBEsol": -2.76, "RPBE": -1.89}, "barrier_eV": {"r²SCAN": 1.16, "PBEsol": 1.31, "RPBE": 1.36}, "top_over_the_element_eV": {"r²SCAN": -1.17, "PBEsol": -1.45, "RPBE": -0.52}, "end_over_start_eV": {"r²SCAN": 0.79, "PBEsol": 0.74, "RPBE": 0.9}, "log10_of_the_hop's_rate_per_s": {"100 °C": {"r²SCAN": -2.8, "PBEsol": -4.8, "RPBE": -5.5, "spread": 2.7}, "400 °C": {"r²SCAN": 4.4, "PBEsol": 3.4, "RPBE": 2.9, "spread": 1.5}}, "host_settled_by_eV": {"r²SCAN": 0.04}, "in_r²SCAN": {"start's_distance_from_the_void_Å": 0.2, "at_the_start": {"neighbours": {"N": {"count": 6, "shortest_Å": 2.13, "mean_Å": 2.3}, "W": {"count": 10, "shortest_Å": 2.87, "mean_Å": 3.16}}, "charge_e": 2.06, "volume_Å³": 11.1, "moment_μB": 0.0, "atoms_near": "N -1.42 -1.16 1.08; N 0.48 1.62 -1.36; N 1.25 -0.50 1.71; N -0.98 -1.10 -1.63; N -0.85 1.70 1.16; W 0.11 -2.28 1.75; N 2.36 -0.75 -1.52; W 0.60 1.30 2.58; W 0.72 -0.51 -2.86; W -2.74 -1.19 -0.41; W 0.66 2.97 0.30; N 0.49 -3.04 0.09; W -1.49 1.37 -2.43; W -2.48 2.05 0.08; W 2.53 1.35 -1.49; W -2.25 0.10 2.47; N -3.10 0.68 -1.35; N -0.50 -0.26 3.53"}, "host_atoms_displaced_over_1_Å_at_the_start": {}, "rise_in_the_cell's_pressure_on_insertion_GPa": 1.0, "estimated_change_at_a_relaxed_volume_eV": {"solution_energy": 0.02, "barrier": 0.0}, "at_the_top": {"neighbours": {"N": {"count": 8, "shortest_Å": 2.09, "mean_Å": 2.44}, "W": {"count": 9, "shortest_Å": 2.7, "mean_Å": 3.28}}, "charge_e": 2.18, "volume_Å³": 11.3, "moment_μB": 0.0, "atoms_near": "N -0.72 -1.81 0.76; N 1.62 0.66 -1.22; N 0.33 0.71 2.05; N -1.88 0.11 -1.23; N -0.15 -1.26 -2.16; N 1.54 -2.10 -0.47; W -0.17 0.86 -2.55; N -2.42 0.05 1.45; W -1.09 -0.93 2.48; N -0.44 2.65 -1.02; W -1.87 -2.02 -1.13; W 2.95 -0.95 -0.77; N 3.03 -0.43 1.20; W 1.62 2.71 -1.13; W 0.73 -3.24 1.01; W 2.37 1.11 2.34"}, "moving_most_across_the_top": "the guest", "at_the_end": {"neighbours": {"N": {"count": 6, "shortest_Å": 2.09, "mean_Å": 2.27}, "W": {"count": 9, "shortest_Å": 2.78, "mean_Å": 3.18}}, "charge_e": 2.12, "volume_Å³": 11.3, "moment_μB": 0.0}, "jump_Å": 2.29, "neighbours_left_behind": 10, "other_atoms_that_moved_over_1_Å": [], "band": [[0.0, 0.0], [0.1, 0.22], [0.2, 0.45], [0.2, 0.52], [0.8, 0.71], [1.6, 1.24], [2.3]], "other_bands'_tops_eV": ["1.69 (unfinished)", "2.80 (unfinished)", "3.34 (unfinished)", "4.08 (unfinished)"], "moved_with_spin": false, "rise_in_the_cell's_pressure_from_start_to_top_GPa": -0.02}}, {"cell": 1, "solution_energy_eV": {"r²SCAN": -1.66, "PBEsol": -1.85, "RPBE": -0.94}, "barrier_eV": {"r²SCAN": 0.44, "PBEsol": 0.53, "RPBE": 0.47}, "top_over_the_element_eV": {"r²SCAN": -1.22, "PBEsol": -1.32, "RPBE": -0.46}, "end_over_start_eV": {"r²SCAN": 0.25, "PBEsol": 0.27, "RPBE": 0.14}, "log10_of_the_hop's_rate_per_s": {"100 °C": {"r²SCAN": 6.9, "PBEsol": 5.7, "RPBE": 6.5, "spread": 1.2}, "400 °C": {"r²SCAN": 9.8, "PBEsol": 9.1, "RPBE": 9.6, "spread": 0.7}}, "in_r²SCAN": {"start's_distance_from_the_void_Å": 3.5, "at_the_start": {"neighbours": {"N": {"count": 5, "shortest_Å": 2.15, "mean_Å": 2.26}, "W": {"count": 8, "shortest_Å": 2.79, "mean_Å": 3.07}}, "charge_e": 1.95, "volume_Å³": 12.0, "moment_μB": 0.0, "atoms_near": "N -0.48 2.09 -0.12; N -1.10 -1.02 1.56; N -1.15 -1.27 -1.36; N 2.08 0.50 -0.66; N 1.42 -1.85 1.11; W 1.29 2.14 -1.23; W -0.36 0.12 -2.79; W 0.63 -0.93 2.70; W 2.62 -1.33 -0.61; W -1.96 -2.51 0.12; N -3.13 0.85 -0.21; W -2.86 -0.11 1.55; W -2.02 2.06 -1.55; W 0.23 -2.62 -2.02; N -0.33 2.18 -2.70; N 2.02 2.91 0.47"}, "host_atoms_displaced_over_1_Å_at_the_start": {"N": 1, "W": 1}, "rise_in_the_cell's_pressure_on_insertion_GPa": 0.89, "estimated_change_at_a_relaxed_volume_eV": {"solution_energy": -0.01, "barrier": 0.0}, "at_the_top": {"neighbours": {"N": {"count": 6, "shortest_Å": 2.15, "mean_Å": 2.35}, "W": {"count": 10, "shortest_Å": 2.98, "mean_Å": 3.34}}, "charge_e": 2.21, "volume_Å³": 12.1, "moment_μB": 0.0, "atoms_near": "N -1.29 -1.22 1.21; N 1.35 0.27 -1.67; N -0.62 1.99 -0.60; N -1.06 -1.33 -1.62; N 1.24 -1.94 0.69; N 1.04 0.52 2.63; W 0.48 -1.44 2.57; W 1.10 2.16 -1.80; W 2.44 -1.38 -1.18; W -0.33 -0.06 -3.22; W -3.05 -0.28 1.05; N 1.87 2.70 -0.04; W -2.07 -2.58 -0.39; N -3.30 0.67 -0.72; W -2.15 1.86 -2.00; N -2.61 1.65 1.62; N 0.07 2.97 1.95"}, "moving_most_across_the_top": "the guest", "at_the_end": {"neighbours": {"N": {"count": 6, "shortest_Å": 2.16, "mean_Å": 2.53}, "W": {"count": 9, "shortest_Å": 2.75, "mean_Å": 3.13}}, "charge_e": 1.87, "volume_Å³": 13.2, "moment_μB": 0.0}, "jump_Å": 2.26, "neighbours_left_behind": 7, "other_atoms_that_moved_over_1_Å": ["W 1.1"], "band": [[0.0, 0.0], [0.3, 0.29], [0.5, 0.45], [1.3, -0.11], [1.4, 0.29], [2.0, 0.13], [2.3, 0.24]], "band's_warnings": ["neb_end_point"], "other_bands'_tops_eV": ["2.13 (unfinished)"], "moved_with_spin": false, "rise_in_the_cell's_pressure_from_start_to_top_GPa": -0.25}}, {"cell": 2, "solution_energy_eV": {"r²SCAN": -2.69, "PBEsol": -2.97, "RPBE": -2.17}, "barrier_eV": {"r²SCAN": 1.0, "PBEsol": 0.93, "RPBE": 0.97}, "top_over_the_element_eV": {"r²SCAN": -1.7, "PBEsol": -2.03, "RPBE": -1.19}, "end_over_start_eV": {"r²SCAN": -0.11, "PBEsol": -0.06, "RPBE": -0.22}, "log10_of_the_hop's_rate_per_s": {"100 °C": {"r²SCAN": -0.6, "PBEsol": 0.3, "RPBE": -0.3, "spread": 0.9}, "400 °C": {"r²SCAN": 5.7, "PBEsol": 6.2, "RPBE": 5.9, "spread": 0.5}}, "in_r²SCAN": {"start's_distance_from_the_void_Å": 0.2, "at_the_start": {"neighbours": {"N": {"count": 8, "shortest_Å": 2.22, "mean_Å": 2.44}, "W": {"count": 8, "shortest_Å": 2.93, "mean_Å": 3.07}}, "charge_e": 2.1, "volume_Å³": 11.3, "moment_μB": 0.0, "atoms_near": "N 0.57 -1.59 -1.45; N -1.56 1.61 -0.18; N 0.99 2.07 0.04; N 1.93 -0.63 1.06; N -0.15 0.65 2.26; N -0.40 -2.20 1.19; N -2.21 -1.27 -0.94; N 0.31 1.21 -2.58; W 2.77 0.89 -0.28; W -2.95 0.22 0.34; W -0.56 2.55 1.43; W 2.39 -1.69 -0.62; W 0.71 -1.23 2.76; W -0.83 -2.95 -0.76; W -0.41 2.75 -1.50; W 1.49 -0.33 -2.85; N -2.54 -0.63 1.95"}, "host_atoms_displaced_over_1_Å_at_the_start": {}, "rise_in_the_cell's_pressure_on_insertion_GPa": 1.05, "estimated_change_at_a_relaxed_volume_eV": {"solution_energy": -0.02, "barrier": 0.01}, "at_the_top": {"neighbours": {"N": {"count": 7, "shortest_Å": 2.15, "mean_Å": 2.32}, "W": {"count": 10, "shortest_Å": 2.87, "mean_Å": 3.24}}, "charge_e": 2.22, "volume_Å³": 10.9, "moment_μB": 0.0, "atoms_near": "N -1.79 -0.29 1.16; N 0.34 0.98 1.95; N -1.06 1.95 -0.47; N 0.95 -1.25 -1.67; N 0.07 -2.11 0.94; N 2.28 -0.29 0.78; N -1.78 -1.21 -1.35; W -2.58 0.69 -1.04; W 1.05 -1.01 2.54; N 1.53 2.53 -0.19; W -0.43 -2.77 -1.02; W -0.09 2.82 1.08; W 2.70 -1.34 -0.88; W -1.29 0.28 2.96; N 0.68 1.54 -2.85; W 3.18 1.22 -0.49; W -1.74 -2.38 1.93; W 0.02 3.11 -1.81"}, "moving_most_across_the_top": "the guest", "at_the_end": {"neighbours": {"N": {"count": 5, "shortest_Å": 2.01, "mean_Å": 2.17}, "W": {"count": 10, "shortest_Å": 2.92, "mean_Å": 3.45}}, "charge_e": 2.29, "volume_Å³": 12.2, "moment_μB": 0.0}, "jump_Å": 2.37, "neighbours_left_behind": 11, "other_atoms_that_moved_over_1_Å": ["W 2.6"], "band": [[0.0, 0.0], [0.1, 0.15], [0.2, 0.76], [0.5], [1.1, 0.75], [1.3, 0.59], [1.6, 0.33], [1.6, 0.45], [1.6, 0.6], [1.6, 0.1], [2.4, -0.14]], "other_bands'_tops_eV": ["3.47 (unfinished)", "3.48 (unfinished)", "4.85 (unfinished)"], "moved_with_spin": false, "rise_in_the_cell's_pressure_from_start_to_top_GPa": -0.49}}, {"cell": 2, "solution_energy_eV": {"r²SCAN": -2.99, "PBEsol": -3.63, "RPBE": -2.63}, "barrier_eV": {"r²SCAN": 2.61, "PBEsol": 2.65, "RPBE": 2.29}, "top_over_the_element_eV": {"r²SCAN": -0.38, "PBEsol": -0.98, "RPBE": -0.34}, "end_over_start_eV": {"r²SCAN": 1.16, "PBEsol": 1.59, "RPBE": 0.9}, "log10_of_the_hop's_rate_per_s": {"100 °C": {"r²SCAN": -22.4, "PBEsol": -22.8, "RPBE": -18.1, "spread": 4.7}, "400 °C": {"r²SCAN": -6.4, "PBEsol": -6.7, "RPBE": -4.0, "spread": 2.7}}, "in_r²SCAN": {"start's_distance_from_the_void_Å": 1.6, "at_the_start": {"neighbours": {"N": {"count": 5, "shortest_Å": 2.1, "mean_Å": 2.22}, "W": {"count": 8, "shortest_Å": 2.8, "mean_Å": 3.27}}, "charge_e": 2.08, "volume_Å³": 12.7, "moment_μB": 0.0, "atoms_near": "N -0.87 -0.10 -1.91; N 2.12 0.30 0.47; N 0.30 -2.19 0.03; N -0.73 1.59 1.37; N 0.60 2.24 -0.47; W 1.30 1.95 1.53; W 2.20 -1.79 0.98; W -0.73 -2.32 -1.94; W -2.35 0.90 1.98; N 1.14 0.56 2.97; W -1.03 3.23 0.01; N -2.50 -2.16 -0.84; W 0.33 0.12 -3.43; N 2.10 -0.44 -2.78; W -2.70 -2.03 1.16"}, "host_atoms_displaced_over_1_Å_at_the_start": {"W": 2}, "rise_in_the_cell's_pressure_on_insertion_GPa": 1.29, "estimated_change_at_a_relaxed_volume_eV": {"solution_energy": -0.03, "barrier": -0.08}, "at_the_top": {"neighbours": {"N": {"count": 6, "shortest_Å": 2.01, "mean_Å": 2.35}, "W": {"count": 8, "shortest_Å": 2.76, "mean_Å": 3.1}}, "charge_e": 1.99, "volume_Å³": 12.3, "moment_μB": 0.0, "atoms_near": "N 0.93 -0.05 -1.78; N 0.75 1.46 1.55; N -2.04 -0.17 1.02; N -0.81 -2.10 -0.46; N -1.74 0.75 -1.41; W -0.87 0.91 2.45; N 1.91 -2.17 0.27; W -1.05 -2.22 1.57; W -2.64 -1.11 -0.91; W 0.94 -2.35 -1.65; W -0.80 -0.19 -2.92; W -2.55 1.70 0.14; N 2.13 2.36 -0.20; W 0.51 3.27 0.31; N -1.26 3.13 -0.65; N -0.95 -1.01 3.22"}, "moving_most_across_the_top": "the guest", "at_the_end": {"neighbours": {"N": {"count": 5, "shortest_Å": 2.05, "mean_Å": 2.21}, "W": {"count": 7, "shortest_Å": 2.89, "mean_Å": 3.14}}, "charge_e": 2.09, "volume_Å³": 12.5, "moment_μB": 0.0}, "jump_Å": 1.92, "neighbours_left_behind": 6, "other_atoms_that_moved_over_1_Å": [], "band": [[0.0, 0.0], [0.0, 0.18], [0.0, -0.03], [0.6, 1.08], [1.2, 2.14], [1.6, 2.48], [1.6, 2.4], [1.9, 1.95], [1.9, 1.57], [1.9, 1.13]], "other_bands'_tops_eV": ["2.63 (unfinished)", "2.86 (unfinished)", "3.74 (unfinished)"], "moved_with_spin": false, "rise_in_the_cell's_pressure_from_start_to_top_GPa": 1.21}}, {"cell": 3, "solution_energy_eV": {"r²SCAN": -2.21, "PBEsol": -2.51, "RPBE": -1.62}, "barrier_eV": {"r²SCAN": 1.63, "PBEsol": 1.68, "RPBE": 1.58}, "top_over_the_element_eV": {"r²SCAN": -0.58, "PBEsol": -0.83, "RPBE": -0.04}, "end_over_start_eV": {"r²SCAN": 1.23, "PBEsol": 1.38, "RPBE": 1.18}, "log10_of_the_hop's_rate_per_s": {"100 °C": {"r²SCAN": -9.2, "PBEsol": -9.7, "RPBE": -8.5, "spread": 1.2}, "400 °C": {"r²SCAN": 0.9, "PBEsol": 0.6, "RPBE": 1.3, "spread": 0.7}}, "in_r²SCAN": {"start's_distance_from_the_void_Å": 1.5, "at_the_start": {"neighbours": {"N": {"count": 6, "shortest_Å": 2.17, "mean_Å": 2.34}, "W": {"count": 9, "shortest_Å": 2.73, "mean_Å": 3.08}}, "charge_e": 1.94, "volume_Å³": 11.8, "moment_μB": 0.0, "atoms_near": "N -0.73 0.50 1.98; N -0.83 1.43 -1.47; N 2.08 -0.80 -0.39; N -2.30 -0.64 -0.23; N -0.46 -1.99 1.35; N -0.56 -1.29 -2.15; W -0.99 -2.49 -0.55; W 0.78 1.72 2.28; W -0.67 2.89 -0.08; W 1.30 -2.00 -1.94; W -2.68 0.65 1.35; W 2.84 0.15 1.26; W 0.22 -1.03 3.00; W -0.47 0.44 -3.21; W -2.85 1.01 -1.43; N 1.68 0.12 -2.89; N 1.25 3.08 -0.79; N 2.51 2.23 1.08"}, "host_atoms_displaced_over_1_Å_at_the_start": {}, "rise_in_the_cell's_pressure_on_insertion_GPa": 0.55, "estimated_change_at_a_relaxed_volume_eV": {"solution_energy": -0.01, "barrier": 0.0}, "at_the_top": {"neighbours": {"N": {"count": 6, "shortest_Å": 2.2, "mean_Å": 2.31}, "W": {"count": 10, "shortest_Å": 2.84, "mean_Å": 3.16}}, "charge_e": 2.03, "volume_Å³": 11.3, "moment_μB": 0.0, "atoms_near": "N 1.04 -1.89 0.43; N 0.60 -0.86 -1.95; N -2.07 0.33 -0.78; N 1.27 0.91 1.61; N -1.61 -0.26 1.87; N -0.48 2.43 -0.02; W -2.15 1.63 0.85; W 2.47 -1.10 -1.01; W 2.34 1.82 0.03; W 1.91 -1.07 2.07; W -1.59 -0.65 -2.53; N -0.74 1.26 -2.72; W -0.21 0.77 3.07; W 0.17 -3.00 -1.12; N -1.71 -2.38 -1.48; W 1.36 1.02 -2.86; W 0.11 2.97 -1.83"}, "moving_most_across_the_top": "N, 2.5 Å from the guest", "at_the_end": {"neighbours": {"N": {"count": 6, "shortest_Å": 2.21, "mean_Å": 2.36}, "W": {"count": 11, "shortest_Å": 2.85, "mean_Å": 3.13}}, "charge_e": 1.88, "volume_Å³": 11.8, "moment_μB": 0.0}, "jump_Å": 2.07, "neighbours_left_behind": 8, "other_atoms_that_moved_over_1_Å": ["N 1.2", "N 1.1"], "band": [[0.0, 0.0], [0.1, 0.56], [0.1, 0.16], [0.1, 0.32], [0.4, 0.44], [1.0, 0.65], [1.3, 0.56], [1.5, 0.77], [1.7, 1.74], [1.9, 1.45], [2.1, 1.2]], "other_bands'_tops_eV": ["3.21", "3.99", "4.82 (unfinished)", "5.48 (unfinished)"], "moved_with_spin": false, "rise_in_the_cell's_pressure_from_start_to_top_GPa": 0.02}}, {"cell": 3, "solution_energy_eV": {"r²SCAN": -3.12, "PBEsol": -3.14, "RPBE": -2.61}, "barrier_eV": {"r²SCAN": 2.58, "PBEsol": 2.42, "RPBE": 2.1}, "top_over_the_element_eV": {"r²SCAN": -0.54, "PBEsol": -0.72, "RPBE": -0.51}, "end_over_start_eV": {"r²SCAN": 2.29, "PBEsol": 2.19, "RPBE": 1.76}, "log10_of_the_hop's_rate_per_s": {"100 °C": {"r²SCAN": -21.9, "PBEsol": -19.8, "RPBE": -15.4, "spread": 6.5}, "400 °C": {"r²SCAN": -6.2, "PBEsol": -5.0, "RPBE": -2.6, "spread": 3.6}}, "in_r²SCAN": {"start's_distance_from_the_void_Å": 0.7, "at_the_start": {"neighbours": {"N": {"count": 5, "shortest_Å": 2.08, "mean_Å": 2.17}, "W": {"count": 10, "shortest_Å": 3.29, "mean_Å": 3.53}}, "charge_e": 2.33, "volume_Å³": 12.3, "moment_μB": 0.0, "atoms_near": "N -0.04 0.60 1.99; N -0.69 1.72 -0.99; N -2.04 -0.51 0.64; N 0.45 -2.12 0.40; N 1.66 -0.82 -1.30; N 1.97 1.50 -1.94; N -1.85 -2.46 -1.04; W 1.74 0.30 2.78; W -1.86 -2.54 1.08; N 1.94 2.74 0.70; W 1.07 3.06 -1.12; W 2.36 -2.50 -0.35; W 3.27 0.35 -1.08; N -0.82 -2.00 2.74; W -1.14 2.25 2.42; W -3.26 -0.96 -1.00"}, "host_atoms_displaced_over_1_Å_at_the_start": {"W": 4}, "rise_in_the_cell's_pressure_on_insertion_GPa": 3.54, "estimated_change_at_a_relaxed_volume_eV": {"solution_energy": -0.19, "barrier": -0.28}, "at_the_top": {"neighbours": {"N": {"count": 4, "shortest_Å": 2.09, "mean_Å": 2.14}, "W": {"count": 9, "shortest_Å": 3.01, "mean_Å": 3.31}}, "charge_e": 2.15, "volume_Å³": 12.9, "moment_μB": 0.0, "atoms_near": "N -0.23 -0.91 1.87; N -1.23 0.13 -1.69; N 1.54 1.46 -0.16; N -0.99 1.89 0.63; W 0.84 1.88 -2.20; W -2.18 1.83 -0.98; N 1.50 0.07 -2.62; W 1.54 -1.85 1.94; W 3.20 0.14 0.48; N -2.77 -1.82 0.06; W -2.35 1.39 1.94; N 1.20 -2.29 -2.18; W 2.02 2.03 1.86; W 0.13 3.44 -0.21; W 2.79 -1.19 -1.85"}, "moving_most_across_the_top": "the guest", "at_the_end": {"neighbours": {"N": {"count": 4, "shortest_Å": 2.03, "mean_Å": 2.12}, "W": {"count": 9, "shortest_Å": 2.94, "mean_Å": 3.21}}, "charge_e": 2.04, "volume_Å³": 12.8, "moment_μB": 0.0}, "jump_Å": 2.21, "neighbours_left_behind": 9, "other_atoms_that_moved_over_1_Å": ["W 1.1", "W 1.1", "W 1.1", "N 1.0"], "band": [[0.0, 0.0], [0.1, 0.76], [0.0, 1.1], [0.0, 1.22], [0.2, 1.06], [0.3, 1.47], [0.9, 2.05], [1.4, 2.06], [1.6, 2.32], [1.8, 2.55], [2.2, 2.29]], "other_bands'_tops_eV": ["2.61", "2.94 (unfinished)", "2.96 (unfinished)"], "moved_with_spin": false, "rise_in_the_cell's_pressure_from_start_to_top_GPa": 2.09}}], "run_times": ["a search for paths on the learned potential PET-MAD-S 1.6 (113 atoms): 2,941 s on 16 vCPUs (AMD EPYC).", "r²SCAN relaxations and elastic bands in our DFT code, for a guest in a void, 10 runs (113 atoms): 333 to 5,500 s each on 16 vCPUs (AMD EPYC, Intel Xeon, Intel Xeon 6975P-C).", "searches for saddles and their ends with a learned potential, and not DFT, 8 runs (113 atoms): 37 to 180 s each on one shared H100.", "r²SCAN relaxations and elastic bands in our DFT code, for a guest in a void, 7 runs (113 atoms): 30 to 89 s each on one H100.", "a search for paths on the learned potential PET-MAD-S 1.6, 3 runs (113 atoms): 1,172 to 3,132 s each on 4 vCPUs (AMD EPYC, Intel Xeon).", "searches for lower electronic states, and single points in r²SCAN, PBEsol and RPBE, in our DFT code, 8 runs (112 to 113 atoms): 30 to 99 s each on one H100.", "searches for lower electronic states, and single points in r²SCAN, PBEsol and RPBE, in our DFT code (113 atoms): 4,241 s on 16 vCPUs (AMD EPYC 9755).", "r²SCAN relaxation of an element's crystal in our DFT code (2 atoms): 12 s on 8 vCPUs (AMD EPYC).", "PBEsol relaxation of an element's crystal in our DFT code (2 atoms): 8 s on 8 vCPUs (AMD EPYC).", "RPBE relaxation of an element's crystal in our DFT code (2 atoms): 9 s on 8 vCPUs (AMD EPYC).", "searches for lower electronic states, and single points in r²SCAN, PBEsol and RPBE, in our DFT code (112 atoms): 30 s on one H200."]}